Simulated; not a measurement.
{"formula": "YSc2O4", "space_group": "Cmcm", "property": "plasma frequency and Fermi velocity", "method": {"name": "r²SCAN", "program": "The DFT code and BoltzTraP2 26.3.1", "known_error": "In our tests on 28 metals, its plasma frequencies missed the measured ones by 13% in the median and were mostly too high, most of all in the magnets Fe and FeSn, at 1.7 and 2.6 times the measured."}, "notes": ["BoltzTraP2 interpolated the bands from 258 irreducible k-points. The sums over the Fermi surface are at 300 K, without spin–orbit coupling. The plasma frequency is Drude's, unscreened. All electrons are taken to have one mean free path λ, which isn't calculated. Correlations that make electrons heavier are left out."], "structure": {"cell": {"a": 3.12, "b": 10.33, "c": 10.291}, "sites": [["Y", "4c", 0, 0.1207, 0.25], ["Sc", "8f", 0, 0.3713, 0.0688], ["O", "4a", 0, 0, 0], ["O", "4c", 0, 0.4611, 0.25], ["O", "8f", 0, 0.2737, 0.6149]], "relaxed_in": "r²SCAN", "starting_structure": "a calculated one from the Alexandria database"}, "values": {"plasma_frequency_eV": 2.86, "rms_fermi_velocity_1e5_m_per_s": 5.08, "resistivity_times_mean_free_path_1e-16_ohm_m2": 31.6, "lowest_plasma_frequency_eV": 1.43, "highest_plasma_frequency_eV": 4.32, "resistivity_times_mean_free_path_along_best_axis_1e-16_ohm_m2": 14.6, "resistivity_times_mean_free_path_along_worst_axis_1e-16_ohm_m2": 138}, "ground_state": {"method": "r²SCAN", "program": "dft", "energy_above_hull_meV_per_atom": 32, "magnetic_order": "none"}, "notes_on_the_results": {"notes": ["The plasma frequency is 4.32 eV along a, 1.95 along c and 1.43 along b, with a root mean square of 2.86.", "The resistivity times λ is 14.6 × 10⁻¹⁶ Ω m² along a, 52.1 along c and 138 along b, with a harmonic mean of 31.6."]}, "run_times": {"this_property": ["r²SCAN single point with band energies, 3 runs (14 atoms, 324 k-points): from 10 s (bands at 320 k-points) to 13 s (bands at 258 k-points) on 16 vCPUs (AMD EPYC), summing to 34 s.", "BoltzTraP2, band interpolation and Boltzmann transport, 2 runs (14 atoms, 4 bands): 4 s (96 irreducible k-points) and 4 s (258 irreducible k-points) on 4 vCPUs (AMD EPYC).", "Together these used 9.6 vCPU-minutes."]}}